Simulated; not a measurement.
{"formula": "Sc3RuPt2Ge3", "space_group": "Amm2", "property": "Bader charges", "method": {"name": "r²SCAN, with Bader's analysis of the density", "program": "our DFT code", "known_error": "In our tests on over 100 crystals, our DFT code's and VASP's mean charges of an element differed by 0.01 e in the median, and by about 0.3 e at most, in perchlorates, where our DFT code's match a calculation with all the electrons."}, "notes": ["Sites are numbered by element in the order of the structure's list, and are given only where an element's atoms differ by 0.05 e or more.", "A Bader charge is not an oxidation state: in a salt it's usually smaller, and in an alloy it also counts how the atoms share the space.", "Our own script averages the atoms' charges, and gives any maximum of the density on a bond between two like atoms of a non-metal or metalloid to those atoms.", "Electrons between the atoms, as in an electride, count as an atom's unless the density has a maximum there.", "The values leave out spin–orbit coupling."], "values": {"mean_charges_e": {"Sc": 1.61, "Ru": -0.7, "Pt": -1.22, "Ge": -0.56}, "charges_of_unlike_sites_e": {"Ge1": 0.0, "Ge2": -0.84}, "mean_basin_volumes_Å3": {"Sc": 10.7, "Ru": 19.5, "Pt": 22.4, "Ge": 18.1}}, "structure": {"cell": {"a": 3.927, "b": 11.503, "c": 6.674}, "sites": [["Sc", "2a", 0, 0, 0], ["Sc", "4d", 0, 0.2101, 0.3645], ["Ru", "2b", 0.5, 0, 0.3358], ["Pt", "4e", 0.5, 0.1246, 0.7016], ["Ge", "2a", 0, 0, 0.568], ["Ge", "4e", 0.5, 0.1641, 0.0803]], "relaxed_in": "r²SCAN", "starting_structure": "a calculated one from the Open Quantum Materials Database"}, "ground_state": {"method": "r²SCAN", "program": "our DFT code", "energy_above_hull_meV_per_atom": 23, "magnetic_order": "none"}, "run_times": {"this_property": ["Our DFT code, r²SCAN single point with Bader charges (9 atoms, 648 k-points): 49 s on 4 vCPUs (AMD EPYC)."]}}